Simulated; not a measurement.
{"formula": "Y2AuGa3", "space_group": "Fmmm", "property": "relaxed structure and formation energy", "method": {"name": "r²SCAN", "program": "our DFT code", "known_error": "On alloys and other crystals with few anions or none in our tests, it missed measured formation enthalpies by 0.05 eV per atom and volumes by 1.5% on average. Its competing phases and elements may have used any of our builds. Put on one zero, their energies agreed within 0.13 meV per atom in nine of ten, but about one magnetic run in fifty ended in another state."}, "notes": ["A learned potential took the relaxation's first steps, and DFT finished it. No distortion of lower symmetry was looked for, except any that an order of spins or orbitals brings, so the crystal may be unstable against one.", "The values with spin–orbit coupling rest on a further run, with no atom moved. All the others leave it out. In our tests on six compounds, our DFT code and VASP differed by 0.01 eV per atom on average in the coupling's effect on the formation energy.", "The hull is built from a list of measured and predicted phases of these elements, in the same method. Most of those were relaxed by a learned potential and then loosely by DFT, which in a few left the potential's cell as it was.", "In our tests the cohesive energies of 22 transition metals missed by 0.4 eV per atom on average, and a compound carries its elements' errors in proportion.", "The states at the Fermi level are averaged over about 0.1 eV.", "A label such as Y1 counts that element's sites, in the structure's order.", "The formation energy is relative to hcp Y (ferromagnetic in r²SCAN, unlike the real metal; the moments lower that metal by about 40 meV per Y atom), fcc Au and α-Ga."], "structure": {"cell": {"a": 7.566, "b": 8.719, "c": 15.135}, "sites": [["Y", "8f", 0.25, 0.25, 0.25], ["Y", "8g", 0.2427, 0, 0], ["Au", "8i", 0, 0, 0.1686], ["Ga", "8i", 0, 0, 0.337], ["Ga", "16m", 0, 0.2463, 0.4178]], "relaxed_in": "r²SCAN", "before_relaxation": {"source": "a calculated one from the Alexandria database", "space_group": "Fmmm", "cell": {"a": 7.404, "b": 8.855, "c": 15.416}, "sites": [["Y", "8f", 0.25, 0.25, 0.25], ["Y", "8g", 0.2434, 0, 0], ["Au", "8i", 0, 0, 0.1691], ["Ga", "8i", 0, 0, 0.337], ["Ga", "16m", 0, 0.2475, 0.4178]]}}, "values": {"formation_energy_eV_per_atom": -0.818, "energy_above_hull_meV_per_atom": 29, "cohesive_energy_eV_per_atom": 4.18, "band_gap_eV": 0.0, "states_at_fermi_level_per_eV_per_atom": 0.44, "unenhanced_sommerfeld_coefficient_mJ_per_K2_per_mol_of_atoms": 1.04, "density_g_per_cm3": 7.77, "volume_Å3_per_atom": 20.8, "magnetic_order": "none", "formation_energy_with_spin_orbit_eV_per_atom": -0.832, "band_gap_with_spin_orbit_eV": 0.0, "states_at_fermi_level_with_spin_orbit_per_eV_per_atom": 0.44, "dimensions_of_bonding": 3, "is_polar": false, "nearest_neighbours_Å": {"Ga–Ga": 2.47, "Au–Ga": 2.55, "Y–Ga": 3.13, "Y–Au": 3.14}, "neighbours": {"Y1": "4 Au at 3.14 Å and 8 Ga at 3.17 Å", "Y2": "10 Ga (4 at 3.13, 2 at 3.14 and 4 at 3.15 Å), 2 Au at 3.14 Å and 1 Y at 3.67 Å", "Au": "3 Ga (1 at 2.55 and 2 at 2.57 Å) and 6 Y at 3.14 Å", "Ga1": "2 Ga at 2.47 Å, 1 Au at 2.55 Å and 6 Y (2 at 3.14 and 4 at 3.17 Å)", "Ga2": "2 Ga at 2.47 and 2.49 Å, 1 Au at 2.57 Å and 6 Y (2 at 3.13, 2 at 3.15 and 2 at 3.17 Å)"}, "lowest_mixture_of_other_formulas": [{"formula": "YGa2", "space_group": "P6/mmm", "share_of_atoms": 0.5, "formation_energy_eV_per_atom": -0.773, "structure_is_from": "the Materials Project"}, {"formula": "YAuGa", "space_group": "Imm2", "share_of_atoms": 0.5, "formation_energy_eV_per_atom": -0.921, "structure_is_by_analogy": true}], "energy_above_that_mixture_meV_per_atom": 29}, "notes_on_the_results": {"notes": ["Another structure of this formula, one built by analogy with a form of Y₂AgGa₃, in space group P3m1, is level with the crystal, and has nearly the same volume.", "No lower state came from starting with parallel or opposed spins."]}, "run_times": {"relaxation_and_ground_state": ["The learned potential PET-MAD, first guess at the structure, which DFT may not use (12 atoms): 10 s on 4 vCPUs (Intel Xeon).", "Our DFT code, r²SCAN single point, 7 runs (12 atoms): from 10 s (128 k-points, light settings) to 42 s (128 k-points, spin-polarised, light settings) on 4 vCPUs (Intel Xeon), summing to 2.8 min.", "Our DFT code, r²SCAN single point, 5 runs: from 13 s (12 atoms, 400 k-points) to 32 s (24 atoms, 72 k-points, spin-polarised, light settings) on 16 vCPUs, summing to 1.9 min.", "Our DFT code, r²SCAN relaxation (12 atoms, 189 k-points, 4 steps): 25 s on 16 vCPUs (Intel Xeon).", "Our DFT code, r²SCAN single point with band energies (12 atoms, 189 k-points, bands at 160 k-points): 22 s on 16 vCPUs (Intel Xeon).", "Our DFT code, r²SCAN single point with density of states (12 atoms, 75 k-points, 600-point k-mesh for the density of states): 14 s on 16 vCPUs (Intel Xeon).", "Our DFT code, r²SCAN+SOC single point with density of states (12 atoms, 75 k-points, 600-point k-mesh for the density of states): 39 s on 16 vCPUs (Intel Xeon).", "Together these used 68 vCPU-minutes."]}}